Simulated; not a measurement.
{"formula": "TaMn3Rh4", "space_group": "P4/mmm", "property": "magnetocrystalline anisotropy and orbital moments", "method": {"name": "r²SCAN with spin–orbit coupling, in the projected form, by second variation, summed by tetrahedra", "program": "dft", "known_error": "On 20 ferromagnetic metals in our tests, given their measured structures and orders, it had the measured easy direction for 16 and the anisotropy constant within a factor of two for 10, but another order can reverse its sign. r²SCAN has no unique form for spins that can tilt. On 60 random magnets with small cells, in the DFT code but with smearing, older PAW data and coarser k-meshes, the spin–orbit part in its multicollinear form, which we trust less, differed from the projected form's by a median of 21%, and had the other sign for 6. In the projected form, second variation came within 10% of self-consistent runs for 56 of the 58 of those that had both."}, "notes": ["These values belong to the calculated collinear order, which may well not be the real one, and another order would have others.", "The anisotropy field is 2K/M, the magnetic hardness is √(K/μ₀M²), and the bound on the energy product is for a coercivity as large as that field.", "With so heavy an element, second variation can be a third off a self-consistent result.", "The anisotropy is for 0 K, and includes the dipolar energy. We haven't tested the orbital moments against measurements.", "An element's sites are numbered as they come in the structure.", "The remaining notes are on the crystal's structure and ground state.", "r²SCAN can give a metal moments that are too large, or that the real one lacks, and can choose the wrong order.", "r²SCAN's large moments on Mn made several metals' volumes over 5% too large in our tests."], "structure": {"cell": {"a": 4.35, "c": 6.162}, "sites": [["Ta", "1a", 0, 0, 0], ["Mn", "1b", 0, 0, 0.5], ["Mn", "1c", 0.5, 0.5, 0], ["Mn", "1d", 0.5, 0.5, 0.5], ["Rh", "4i", 0, 0.5, 0.2482]], "relaxed_in": "r²SCAN", "starting_structure": "a calculated one from the Alexandria database"}, "values": {"anisotropy_constant_MJ_per_m3": 0.23, "anisotropy_energy_meV_per_magnetic_atom": 0.056, "easy_axis": "c", "direction_is_clear_of_the_k_point_error": true, "anisotropy_field_T": 0.41, "magnetic_hardness_parameter": 0.38, "bound_on_the_energy_product_kJ_per_m3": 329, "spin_magnetisation_T": 1.42, "orbital_moments_μB": {"spins along c": {"Mn1": 0.02, "Mn2": 0.012, "Mn3": 0.015, "Rh": 0.028}, "spins along a": {"Mn1": 0.016, "Mn2": 0.015, "Mn3": 0.018, "Rh": 0.03}}}, "ground_state": {"method": "r²SCAN", "program": "dft", "energy_above_hull_meV_per_atom": 0, "magnetic_order": "ferromagnetic"}, "notes_on_the_results": {"notes": ["Spin–orbit coupling is added to the collinear state by second variation. In r²SCAN the spin moments within atomic spheres are Ta −0.10, Mn1 4.02, Mn2 3.94, Mn3 4.02, Rh 0.58 μB. The magnetic atoms are taken to be those of Mn1, Mn2 and Mn3.", "The easy axis is c. Spins at right angles to it, along a, cost 0.056 meV per magnetic atom more, so K = 0.232 MJ/m³, to within about 0.045 from the k-points and how they are summed.", "In meV per magnetic atom, the energy along a less that along c is made of +0.065 from spin–orbit coupling in second variation with smearing, +0.000 from removing the smearing and −0.009 from the dipolar fields between the atoms (without a sample's shape). Half the change in each element's spin–orbit energy is Ta +0.023, Mn −0.031, Rh +0.067. That splits what two elements cause together equally between them, and would add up to the first part if second order were exact.", "Orbital moments are means over a site's atoms, projected on orthogonalised (Löwdin) atomic orbitals, in second variation, and positive where parallel to the atom's spin.", "The dipolar part is summed over the spin density of the run without spin–orbit coupling. It leaves out each atom's field on itself, taking an atom to be all the points that lie nearest to it.", "In its projected form, r²SCAN sees the spin density only along the direction that is being tested, so a tilt of the spins away from that direction has no exchange field.", "The finest k-mesh has 3,456 points. The directions' energies are summed on it by tetrahedra, which have no smearing but converge more slowly with the k-mesh. The density, the spin and orbital moments and the elements' shares have a Gaussian smearing of 0.1 eV. The PAW data and the cutoff, of 528 eV, are the defaults of the DFT code."]}, "run_times": {"this_property": ["r²SCAN single point (8 atoms, 432 k-points, spin-polarised): 20 s on 4 vCPUs (Intel Xeon).", "NumPy and SciPy, dipolar sum over the spin density: 4 s on 4 vCPUs (Intel Xeon).", "r²SCAN single point with force-theorem magnetic anisotropy, continued from the converged state (8 atoms, 432 k-points, 3,456-point k-mesh for the non-self-consistent bands, spin-polarised): 2.8 min on 4 vCPUs (Intel Xeon).", "Together these used 13 vCPU-minutes."]}}